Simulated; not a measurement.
{"formula": "AgCoO2", "space_group": "P6_3/mmc", "property": "large polarons", "method": {"name": "r²SCAN+U (U = 2.3 eV on Co), by Fröhlich's model and Feynman's solution of it, from the band masses, the Born charges and the vibrations at Γ", "program": "dft", "known_error": "In our tests on six simple semiconductors and halides, the electrons' coupling lay within 20% of the value that follows from measurements in five (listed by Devreese, arXiv:cond-mat/0004497) and was half of it in CuCl (whose measured phonon we took from memory), and holes, edges of d or f bands and compounds of Pb, Bi or Po weren't tested."}, "notes": ["Masses are in electron masses, at the polar phonons' energy from each band edge, and α is the Fröhlich coupling. The model leaves out short-range forces, which can trap a carrier whatever its α.", "Here k is in the reciprocal vectors of the cell that is given.", "The remaining notes are on the crystal's structure and ground state.", "r²SCAN+U puts Cu's and Ag's filled d levels too high, so such a compound's gap is typically 0.8 to 1.5 eV too narrow, and can close."], "values": {"electron_frohlich_coupling": 0.362, "electron_polaron_binding_meV": 18, "electron_polaron_mass_m_e": 0.74, "hole_frohlich_coupling": null, "hole_polaron_binding_meV": null, "hole_polaron_mass_m_e": null, "mean_longitudinal_polar_phonon_meV": 50}, "structure": {"cell": {"a": 2.867, "c": 24.508}, "sites": [["Ag", "2a", 0, 0, 0], ["Ag", "2c", "1/3", "2/3", 0.25], ["Co", "4f", "1/3", "2/3", 0.625], ["O", "4e", 0, 0, 0.0858], ["O", "4f", "1/3", "2/3", 0.1642]], "relaxed_in": "r²SCAN+U (U = 2.3 eV on Co)", "starting_structure": "a calculated one from the Materials Project"}, "ground_state": {"method": "r²SCAN+U", "program": "dft", "energy_above_hull_meV_per_atom": 0, "magnetic_order": "none"}, "notes_on_the_results": {"notes": ["ε∞ is 8.45 and ε₀ is 10.7, and 1/ε∞ − 1/ε₀, as a mean over directions, is 0.0244. The longitudinal polar modes that screen most lie between 11 and 87 meV. One mean stands for them only roughly.", "Electrons, at a point near k = (0.31, 0, 0): the conductivity mass is 0.69, and α uses ⟨√m⟩² = 0.69. Summed over the polar modes, α is 0.36, and with a mean phonon of 50 meV the length √(ħ/2mω) is 10.5 Å. The polaron is bound by 18.3 meV, and its mass is 0.74.", "Holes, at a point near k = (0.29, 0.26, 0): the conductivity mass is 3.6, and α uses ⟨√m⟩² = 3.4. Summed over the polar modes, α is 0.81, and with a mean phonon of 50 meV the length √(ħ/2mω) is 4.7 Å. The polaron is bound by 41.0 meV, and its mass is 4.4. With the band's anisotropy, the coupling adds to the polaron's mass, to first order, as α = 1.20 would in a round band. By direction and band, the masses run from about 1.0 to 26 or more, so one mass stands for them only roughly. So heavy a carrier, with so short a length, may really be a small polaron, which this model doesn't describe. None of these numbers for the holes counts as a value, since in r²SCAN+U another valley at a point near k = (0.41, 0.16, 0), or a flat stretch of the band, lies within 0.05 eV of their edge, and the model leaves that out.", "Each band within 0.12 eV of an edge is calculated out to 0.4 Å⁻¹ from it, and interpolated smoothly between the calculated directions. The conductivity mass is from the carriers' mean squared speed in those bands, by Boltzmann's weights. Their kT is set to two fifths of the phonons' energy, so that a parabolic band's current would be carried at that energy.", "For the coupling and the range of masses, a band is taken as a parabola in each direction, which understates α and the polaron's mass where it flattens further out. Where it doesn't reach the phonons' energy, the parabola is fitted where it comes nearest to that, and is rough. In the coupling, a split-off band counts by its Boltzmann factor at 300 K, or is left out if it's over 0.04 eV away and flat in some direction. A polaron's mass is the conductivity mass times the factor that Feynman's whole solution gives for the ellipsoid that best fits its band."]}, "run_times": {"this_property": ["r²SCAN+U DFPT Γ-point phonons, permittivity and Born charges with their ground state (16 atoms, 200 k-points, further k-points of its own for the field's response): 10 min on 4 vCPUs (Intel Xeon Platinum 8375C).", "r²SCAN+U single point with band energies, 2 runs (16 atoms, 338 k-points): 11 s (bands at 92 k-points) and 15 s (bands at 197 k-points) on 16 vCPUs (Intel Xeon).", "r²SCAN+U single point with band energies, 4 runs (16 atoms, 338 k-points): from 22 s to 31 s (both of those: bands at 14 k-points) on 4 vCPUs (Intel Xeon), summing to 1.7 min.", "Together these used 55 vCPU-minutes."]}}